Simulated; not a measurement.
{"formula": "Ba2Au4Ga3Al", "space_group": "P-4m2", "property": "optical response and colour of a metal", "method": {"name": "r²SCAN", "program": "dft", "known_error": "In our tests on 21 metals, its reflectance near 633 nm missed the measured one by 4 percentage points in the median, but by 19 to 28 in copper, TiN and AuAl₂, and in an earlier test by 38 in VN."}, "notes": ["The spectrum is that of independent particles, without local fields or spin–orbit coupling. The free electrons' damping isn't calculated, but taken as 0.1 eV. The transitions between bands are smeared by 0.1 eV, and their lifetimes, which would smooth peaks and dips, are left out.", "A reflectance is a flat surface's at normal incidence, and the colour is that of its mirror reflection in daylight. They and ε are means over polarisations. The film is free-standing and has that mean ε, and the sunlight is AM1.5G. The sphere is far smaller than the wavelength, and a value for a range is a mean over photon energy.", "r²SCAN puts the filled d bands of Au too high, so any transitions from them begin too low, in a true metal by some tenths of an eV.", "The lowest plasmon is taken as the first energy at which ε₁ rises through zero with an ε₂ under 2, or under 5 if that zero is sharp. The strongest peak of energy loss can lie far higher. Over 8 eV ε₁ often grazes zero, so the plasmon can be many eV wide, and another zero could have counted. Its energy hasn't been tested against measurement."], "values": {"unscreened_plasma_energy_of_free_electrons_eV": 4.39, "least_unscreened_plasma_energy_over_polarisations_eV": 3.69, "polarisation_of_plasmon_and_onset": "across c", "lowest_plasmon_eV": 11.0, "interband_onset_eV": null, "reflectance_percent": {"450 nm": 61, "550 nm": 68, "633 nm": 66, "650 nm": 65}, "permittivity_at_633_nm": {"ε1": -11, "ε2": 23}, "interband_ε2": {"0.5 eV": 64, "0.75 eV": 39, "1 eV": 30, "1.25 eV": 29, "1.5 eV": 23, "2 eV": 22, "3 eV": 6.5, "5 eV": 6.0}, "plasmonic_quality_−ε1/ε2_at_633_nm": 0.46, "colour_CIELAB": {"L*": 85, "a*": -2, "b*": 5, "C*": 5}, "sunlight_absorbed_by_an_opaque_piece_percent": 35, "daylight_through_a_10_nm_film_percent": 25, "width_of_hyperbolic_range_eV": 0.0, "absorption_of_a_small_sphere_in_water_um2_per_um3": {"400 to 700 nm": 23, "700 to 1350 nm": 5.2}, "mean_interband_ε2_from_800_to_2500_nm": 35}, "structure": {"cell": {"a": 4.637, "c": 10.606}, "sites": [["Ba", "2g", 0, 0.5, 0.2491], ["Au", "1a", 0, 0, 0], ["Au", "1b", 0.5, 0.5, 0], ["Au", "2g", 0, 0.5, 0.6215], ["Ga", "1c", 0.5, 0.5, 0.5], ["Ga", "2g", 0, 0.5, 0.8777], ["Al", "1d", 0, 0, 0.5]], "relaxed_in": "r²SCAN", "starting_structure": "a calculated one from the Alexandria database"}, "ground_state": {"method": "r²SCAN", "program": "dft", "energy_above_hull_meV_per_atom": 31, "magnetic_order": "none"}, "notes_on_the_results": {"notes": ["The free electrons' plasma energy is 4.39 eV (4.7 across c and 3.7 along c). The plasmon is given for light polarised across c, where the crystal conducts best. That polarisation's ε₁ first rises through zero at 5.17 eV, but with an ε₂ of 5.4 that is too damped to count as a plasmon. The lowest zero that is sharp, or has little loss, is the plasmon at 11.00 eV.", "Up to 8 eV, the mean ε₂ of the transitions between bands has a local peak of 6.3 at 5.5 eV. For light polarised across c, the ε₂ of the transitions between bands is already over 1 at 0.3 eV, the lowest energy that is looked at, so no onset is given. A clear window, in which it stays under 1 just above the plasmon, is looked for only where the plasmon lies under 5 eV.", "Between 0.5 and 5 eV, a small sphere of it in water absorbs with its most prominent peak at 3.72 eV, where its cross-section for each volume is 71 μm² per μm³ and ε is −2.7 + 4.6i for the polarisation that absorbs most. The sphere's plasmon needs ε₁ near −3.5 and a small ε₂.", "From 3.24 eV to 4.27 eV, ε₁ is negative for one polarisation and positive for another, and that is the widest of several such stretches. But to count as hyperbolic it has to be larger in size than ε₂ in both, and no such range is 0.05 eV wide. Within that stretch it comes nearest at 3.92 eV, where ε is −1.8 + 4.4i across c and 2.1 + 5.3i along c."]}, "run_times": {"this_property": ["r²SCAN single point with independent-particle optics (10 atoms, 256 k-points, 128-point k-mesh for the optics, 148 bands, k·p interpolation between the k-points): 1.8 min on 4 vCPUs (AMD EPYC)."]}}